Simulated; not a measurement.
{"formula": "Co2MnSe4", "space_group": "Fd-3m", "property": "altermagnetism and spin splitting", "method": {"name": "r²SCAN", "program": "dft", "known_error": "Its classing of a given order agreed with a second analysis for all 137 antiferromagnets in our tests, so it is as sure as the calculated order and structure."}, "notes": ["The remaining notes are on the crystal's structure and ground state.", "r²SCAN can choose the wrong magnetic order, or give one to a crystal that really has none."], "caution": "The crystal's structure or ground state is in some doubt; see the notes after the results.", "values": {"is_altermagnet": false, "largest_spin_moment_within_a_sphere_μB": 4.03}, "structure": {"origin_choice": 2, "cell": {"a": 10.179}, "sites": [["Co", "16c", 0, 0, 0], ["Mn", "8b", 0.375, 0.375, 0.375], ["Se", "32e", 0.2349, 0.2349, 0.2349]], "relaxed_in": "r²SCAN", "starting_structure": "a calculated one from the Alexandria database"}, "ground_state": {"method": "r²SCAN", "program": "dft", "energy_above_hull_meV_per_atom": 28, "magnetic_order": "antiferromagnetic"}, "notes_on_the_results": {"notes": ["In the calculated order, spins are opposed in all of the Mn–Mn pairs at 4.41 Å. The real crystal's pattern can be another.", "It isn't an altermagnet, since an inversion takes one spin's atoms to the other's, which makes the two spins' bands the same at every k-point. None of the orders that were searched is one.", "The remaining notes are on the crystal's structure and ground state.", "Without a U, the gap in r²SCAN of a compound with moments on an open d shell can be several times too narrow."]}}